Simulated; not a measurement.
{"formula": "TaO(PO4)", "space_group": "Cc", "property": "Bader charges", "method": {"name": "r²SCAN, with Bader's analysis of the density", "program": "our DFT code", "known_error": "In our tests on over 100 crystals, our DFT code's and VASP's mean charges of an element differed by 0.01 e in the median, and by about 0.3 e at most, in perchlorates, where our DFT code's match a calculation with all the electrons."}, "notes": ["Sites are numbered by element in the order of the structure's list, and are given only where an element's atoms differ by 0.05 e or more.", "A Bader charge is not an oxidation state: in a salt it's usually smaller, and in an alloy it also counts how the atoms share the space.", "Our own script averages the atoms' charges, and gives any maximum of the density on a bond between two like atoms of a non-metal or metalloid to those atoms.", "The values leave out spin–orbit coupling.", "The remaining notes are on the crystal's structure and ground state.", "In a wide-gap oxide of Ti, V, Nb, Ta, Mo or W, the gap in r²SCAN is typically 0 to 15% below the measured edge of absorption, by our tests."], "caution": "The crystal's structure or ground state is in some doubt; see the notes after the results.", "structure": {"cell": {"a": 7.442, "b": 7.404, "c": 7.486, "beta": 120.39}, "sites": [["Ta", "4a", 0, 0.247, 0], ["P", "4a", 0.2432, 0.3734, 0.7435], ["O", "4a", 0.0731, 0.4941, 0.5761], ["O", "4a", 0.149, 0.2538, 0.8406], ["O", "4a", 0.2447, 0.1791, 0.2448], ["O", "4a", 0.337, 0.2547, 0.6453], ["O", "4a", 0.4144, 0.4925, 0.9125]], "relaxed_in": "r²SCAN", "starting_structure": "a calculated one from the Open Quantum Materials Database"}, "values": {"mean_charges_e": {"Ta": 3.14, "P": 3.92, "O": -1.41}, "charges_of_unlike_sites_e": {"O1": -1.47, "O2": -1.47, "O3": -1.18, "O4": -1.47, "O5": -1.47}, "mean_basin_volumes_Å3": {"Ta": 9.0, "P": 2.7, "O": 15.5}}, "ground_state": {"method": "r²SCAN", "program": "our DFT code", "energy_above_hull_meV_per_atom": 20, "magnetic_order": "none"}, "notes_on_the_results": {"notes": ["The remaining notes are on the crystal's structure and ground state.", "The crystal lies 20 meV per atom above another structure of this formula, one from the Materials Project in space group Pnma."]}, "run_times": {"this_property": ["Our DFT code, r²SCAN single point with Bader charges (14 atoms, 243 k-points): 17 s on 16 vCPUs (AMD EPYC)."]}}